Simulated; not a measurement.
{"title": "the first reaction of H• near the Ge–Si dimer bond of (*Si)₂(*SiH)GeH, on Si₀.₅Ge₀.₅(100)-(2×1), with one H on each dimer atom, at site 3", "sort": "an etchant's first reaction at a bond", "process": "chemical etching, by neutral molecules or atoms in a vacuum, with no ions, light or solvent", "equation": "the surface + H(g) → H (on its neighbour Si53), with the surface's Ge45–Si53 parted", "notation": "A star marks an atom that is bound to the rest of the solid, a dot a dangling bond, and (g) one molecule or atom in the gas.", "surface": "Si₀.₅Ge₀.₅(100)-(2×1), with one H on each dimer atom.", "molecules": ["H, hydrogen atom"], "method": {"slab": "The slab was cut from the bulk crystal, with 7 atomic layers and an H-capped back. The lowest 2 layers and their H are held. For this record DFT relaxed all but the 32 held atoms of the slab's 80 (Ge₂₈Si₂₈H₂₄), in a periodic cell of 11.07 by 11.07 Å at 90° (1.22 nm²) that is 25 Å high.", "dft": "Plane-wave PAW DFT, with a cutoff of 510 eV (around which the plane waves fade out), a 2×2 mesh of k-points shifted from Γ by 0.5 and 0.5 of a step, Gaussian smearing of 0.01 eV and a dipole correction. Each gas is one molecule in a box, at the same cutoff. Structures were converged on r²SCAN+rVV10's own forces, to 0.03 eV/Å unless a doubt says otherwise, by our optimiser, in which a learned potential only chooses the next point. Each energy is then a single point with a search for lower electronic states, magnetic ones included. The values in HSE06-D3(BJ), rev-vdW-DF2 and RPBE are such single points on r²SCAN+rVV10's structures, and not those methods' own minima or saddles. RPBE has no dispersion term, so can put a state that dispersion binds, as it does a large adsorbed molecule, far too high.", "search": "Paths were searched with the potential PET-MAD (PET-MAD-S 1.6, learned from r²SCAN without spin), with D3(BJ) added. From 2 choices of reacting atoms it relaxed 80 poses with the bonds half made, tried to climb from 8 of them to saddles, and drove the bonds from 10 other starts, and found 3 paths, repeats included. The choices were of these sorts: at the reacting atom; at its neighbour. One of the lowest paths was then tried in DFT. A lower path, or another reaction altogether, may exist. Any barrier between the gas and the path's start wasn't searched for in DFT. Beside those counts, a second search from 27 new starts, with another learned potential, offered DFT no further path. Paths that begin after some other reaction were refused.", "clusters": "A value “on a cluster” is the slab's in HSE06-D3(BJ), plus the named method's less HSE06-D3(BJ)'s on H17Ge4Si5, which is cut from each structure around the reacting atoms, with H on its 12 cut bonds. A gas is its own cluster. Those runs are the DFT code's, all-electron and scalar-relativistic, with the functionals in x2c-TZVPPall with added diffuse functions, and with no counterpoise correction. CCSD(T) is on restricted Hartree–Fock orbitals, with a frozen core and frozen natural orbitals, in x2c-TZVPPall, and MP2 adds the step to x2c-QZVPPall with diffuse functions, without extrapolating. Whatever the cluster leaves out, such as most of a molecule's binding by dispersion, stays the hybrid's. As a test of the cut, the change from r²SCAN+rVV10 to HSE06-D3(BJ) in the reaction energy differs by 0.00 eV between cluster and slab, or 0% of that value.", "zero_point_terms": "They are harmonic, from the vibrations of 7 atoms at and around the reacting bonds, with all the others held.", "warnings": "The optimiser's points go through the program's interface for dynamics, which can warn of a trajectory's energy whenever the search jumps to an unrelated structure. A real change of electronic state at a given structure shows against its single point, and is then listed as a doubt."}, "known_errors": ["For five abstractions of H from silanes and germane by H or Br atoms in the gas, whose measured activation energies are 0.03 to 0.22 eV, r²SCAN+rVV10 and HSE06-D3(BJ) gave no barrier, and CCSD(T) on r²SCAN+rVV10's paths was 67% too low, so all missed our mark. The highest step of one atom's removal didn't predict the measured activation energies of eight whole etches of Si and SiO₂, and missed our mark. Three of those, all by halogens or their atoms, had a stage for which no path to a stable product was found, and the other five were off by 0.8 eV on average (about 80%).", "In a random 44 steps with a whole barrier, a harder search from another seed moved that by a mean 0.04 eV (3%), and lowered no highest saddle by over 0.05 eV, but in two it found only a barrier 0.3 or 0.5 eV (5 or 48%) higher. Of eight with a partial or stray path, it lowered one by 1.05 eV (75% of those barriers' mean). Of 11 with no barrier, it gave a saddle in one. ", "Energies are electronic ones, extrapolated to no smearing, with no zero-point, thermal or entropy terms and no spin–orbit coupling. They hold for this slab and coverage, and the slab's size wasn't varied for this case.", "Only this bond was searched, so the etchant may react more easily at another. "], "doubts": ["Semilocal DFT spreads an unpaired electron too widely, which usually lowers a radical's barriers, and can remove them.", "The alloy is one random arrangement, with each layer half Ge and every dimer Si–Ge, whereas Ge gathers at a real face.", "Some of these results are doubtful; see the notes after them."], "reacting_bonds": {"mechanism_searched": "A search for the cleavage of just this bond found no path from the whole etchant and surface. So this one asked only for the radical's binding to either of its atoms, and the equation tells what followed. A further try then did find a path for that cleavage, which has a record of its own.", "how_the_search_began": "at its neighbour", "bonds_to_form": ["Si53–H81"]}, "outcome": "No barrier was found along this path. DFT followed it downhill to the reacted state. It starts 0.07 eV below the reactants apart, with the gas's nearest atom 2.4 Å from one of the surface's.", "values": [{"quantity": "barrier from the path's start to its end", "definition": "No saddle was found, in r²SCAN+rVV10. The other methods didn't test that.", "eV": {"r²SCAN+rVV10": 0.0}}, {"quantity": "reaction energy", "definition": "The energy of the path's end less that of the reactants apart. It's negative where the step releases energy. The product is the minimum in which this path ends, and may not be the lowest.", "eV": {"r²SCAN+rVV10": -1.21, "CCSD(T) on a cluster": -1.12, "HSE06-D3(BJ)": -1.12, "rev-vdW-DF2": -1.34, "RPBE": -1.15, "ωB97M-V on a cluster": -1.23}, "agreement": "The slab's 3 methods with dispersion agree on the sign, and span 0.22 eV, or 18% of r²SCAN+rVV10's value. RPBE, without dispersion, has the same sign as r²SCAN+rVV10.", "zero_point_term_to_add_eV": {"r²SCAN+rVV10": 0.2}}], "notes": ["rev-vdW-DF2's values are less sure, since the program warned of the path's end (changed spin)."], "states": {"about": "All of these are r²SCAN+rVV10's, unless a key names another method. An atom's number is its place in the cell, and a bonded neighbour is any atom within about 1.3 times the sum of the covalent radii, which at a saddle can be a mere contact. Energies count from the surface before the step, with any arriving gas far away. Stiff vibrations are the harmonic ones above 1300 cm⁻¹, of the atoms around the reacting bonds alone. Bader's charges are left out where their basins were doubtful, and on a slab with covalent bonds between like atoms, where their signs can mislead. Löwdin's are on another scale, and are too positive by the electrons that their orbitals miss, as their mean shows. Atoms' moments are Hirshfeld's. A slab's gap and edges are those of the whole thin slab at its k-points, surface states and underside included, so they aren't the material's own. Those points omit Γ, so they can overstate even the slab's gap, and serve only to compare states. The dipole is the whole cell's, and is positive where its positive end is on top.", "in_order": [{"state": "the surface before the step", "is": "a minimum", "stiff_vibrations_per_cm": [2062, 2161], "bonded_neighbours_Å": {"Si53": "H77 1.49, Ge46 2.38, Ge45 2.39, Ge50 2.44"}, "loewdin_charges_e": {"Si53": 0.23, "mean of all atoms": 0.03}, "gap_eV": {"r²SCAN+rVV10": 1.68, "HSE06-D3(BJ)": 2.07}, "band_edges_from_the_vacuum_eV": {"r²SCAN+rVV10": {"highest_filled": -5.06, "lowest_empty": -3.38}, "HSE06-D3(BJ)": {"highest_filled": -5.27, "lowest_empty": -3.2}}, "dipole_e_Å": 0.01}, {"state": "the arriving gas", "is": "an atom of H", "bonded_neighbours_Å": {"H81": "none"}, "loewdin_charges_e": {"H81": 0.0, "mean of all atoms": 0.0}, "moments_muB": {"molecule": 1.0, "H81": 1.0}}, {"state": "the path's start", "is": "no minimum, but the point from which DFT's free relaxation began, as the potential's search placed it", "energy_eV": -0.07, "lengths_Å": {"Si53–H81": 3.33}}, {"state": "the path's end", "is": "a minimum", "energy_eV": -1.21, "lengths_Å": {"Si53–H81": 1.5}, "stiff_vibrations_per_cm": [2054, 2127, 2183], "bonded_neighbours_Å": {"Si53": "H77 1.49, H81 1.50, Ge50 2.42, Ge46 2.43", "H81": "Si53 1.50"}, "loewdin_charges_e": {"Si53": 0.31, "H81": -0.07, "mean of all atoms": 0.03}, "moments_muB": {"cell": -1.0, "Ge45": -0.46}, "gap_eV": {"r²SCAN+rVV10": 0.65, "HSE06-D3(BJ)": 0.98}, "dipole_e_Å": -0.02, "other_bonds_since_the_reactants": "Ge45–Si53 parted"}]}, "structures": {"about": "Positions in Å of the reacting groups and the atoms that hold them, with the vacuum along +z. The minima and saddles are r²SCAN+rVV10's. The slab is periodic in its plane, so two bonded atoms may be printed a cell apart.", "the path's start": "Ge45 9.63 4.23 13.85; Ge46 12.36 6.99 13.92; Ge50 8.80 7.78 15.12; Si53 10.52 6.05 15.12; H77 10.87 5.65 16.52; H81 10.98 7.43 18.11", "the path's end": "Ge45 9.63 4.17 13.76; Ge46 12.29 6.98 14.00; Ge50 8.70 7.93 15.18; Si53 10.65 6.63 15.77; H77 10.41 5.28 16.33; H81 11.23 7.44 16.89"}, "notes_on_the_results": {"doubts": ["By the path's end, Ge45–Si53 parted too. The search didn't ask for that, and the energies include it."]}, "run_times": ["search for the step's paths with the learned potential PET-MAD and D3(BJ), 2 runs (81 atoms): 300 to 1,303 s each on 16 vCPUs (AMD EPYC, Intel Xeon).", "starts for a second search with the learned potential PET-MAD and D3(BJ), 2 runs (81 atoms): 100 to 157 s each on 8 vCPUs (AMD EPYC).", "searches for saddles and their ends with a learned potential, and not DFT, 2 runs (81 atoms): 31 to 37 s each on one shared H100.", "r²SCAN+rVV10 relaxation, with the learned potential PET-MAD choosing the steps, 4 runs (80 to 81 atoms): 45 to 286 s each on 16 vCPUs (AMD EPYC, Intel Xeon).", "r²SCAN+rVV10 single point, with a search for lower electronic states, 8 runs (80 to 81 atoms): 102 to 348 s each on 16 vCPUs (AMD EPYC, Intel Xeon).", "r²SCAN+rVV10 relaxation of a molecule in the DFT code, with the learned potential PET-MAD choosing the steps (1 atoms): 36 s on 8 vCPUs (AMD EPYC).", "r²SCAN+rVV10 single point of a molecule in the DFT code, with a search for lower electronic states (1 atoms): 39 s on 8 vCPUs (AMD EPYC).", "r²SCAN+rVV10 search for saddles and their ends in the DFT code, with the learned potential PET-MAD choosing the steps, 2 runs (81 atoms): 895 to 2,520 s each on 16 vCPUs (AMD EPYC, Intel Xeon).", "search for the lowest product with the learned potential PET-MAD and D3(BJ) (81 atoms): 133 s on 16 vCPUs (Intel Xeon).", "rev-vdW-DF2 single point of a molecule in the DFT code, with a search for lower electronic states (1 atoms): 11 s on 8 vCPUs (AMD EPYC).", "RPBE single point of a molecule in the DFT code, with a search for lower electronic states (1 atoms): 8 s on 8 vCPUs (AMD EPYC).", "HSE06-D3(BJ) single point of a molecule in the DFT code, with a search for lower electronic states (1 atoms): 8 s on 8 vCPUs (AMD EPYC).", "ωB97M-V single point of a molecule in the DFT code, with a search for lower electronic states (1 atoms): 20 s on 8 vCPUs (AMD EPYC).", "rev-vdW-DF2 single point, with a search for lower electronic states, 4 runs (80 to 81 atoms): 64 to 179 s each on 16 vCPUs (AMD EPYC, Intel Xeon).", "RPBE single point, with a search for lower electronic states, 4 runs (80 to 81 atoms): 60 to 90 s each on 16 vCPUs (AMD EPYC, Intel Xeon).", "HSE06-D3(BJ) single point, with a search for lower electronic states, 3 runs (80 to 81 atoms): 16 to 19 s each on one H200.", "ωB97M-V single point, with a search for lower electronic states, 2 runs (80 to 81 atoms): 37 to 44 s each on one H200.", "r²SCAN+rVV10 force constants by finite differences in the DFT code, 5 runs (80 to 81 atoms): 298 to 1,022 s each on 16 vCPUs (AMD EPYC).", "r²SCAN+rVV10 force constants by finite differences in the DFT code (1 atoms): 29 s on 8 vCPUs (AMD EPYC).", "single points of a molecule or a capped cluster in HSE06-D3(BJ), ωB97M-V, r²SCAN+rVV10, in a triple-zeta basis, in the DFT code, 3 runs (1 to 26 atoms): 4 to 66 s each on 8 vCPUs (AMD EPYC).", "CCSD(T) of a molecule or a capped cluster in a triple-zeta basis, with MP2 in a quadruple-zeta one, in the DFT code, 2 runs (25 to 26 atoms): 359 to 757 s each on 32 vCPUs (AMD EPYC, Intel Xeon).", "CCSD(T) of a molecule or a capped cluster in a triple-zeta basis, with MP2 in a quadruple-zeta one, in the DFT code (1 atoms): 3 s on 8 vCPUs (AMD EPYC).", "search for open lines to the bond with the learned potential PET-MAD and D3(BJ) (81 atoms): 272 s on 16 vCPUs (AMD EPYC).", "r²SCAN+rVV10 search for a direct attack in the DFT code, with the learned potential PET-MAD choosing the steps, 5 runs (81 atoms): 815 to 1,938 s each on 16 vCPUs (AMD EPYC, Intel Xeon).", "first guesses at the step's saddles with the learned potential PET-MAD and D3(BJ) (81 atoms): 194 s on 16 vCPUs (AMD EPYC).", "relaxations with a learned potential, and not DFT (81 atoms): 7 s on one shared H100.", "checks of the proposed structures with the learned potential PET-MAD and D3(BJ) (81 atoms): 19 s on 8 vCPUs (AMD EPYC).", "search for an intact product with the learned potential PET-MAD and D3(BJ) (81 atoms): 259 s on 16 vCPUs (AMD EPYC).", "HSE06-D3(BJ) single point, with a search for lower electronic states (81 atoms): 349 s on 16 vCPUs (AMD EPYC).", "ωB97M-V single point, with a search for lower electronic states (81 atoms): 1,615 s on 16 vCPUs (AMD EPYC)."]}